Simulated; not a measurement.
{"formula": "Rh2HfSi", "space_group": "Cmcm", "property": "Bader charges", "method": {"name": "r²SCAN, with Bader's analysis of the density", "program": "our DFT code", "known_error": "In our tests on over 100 crystals, our DFT code's and VASP's mean charges of an element differed by 0.01 e in the median, and by about 0.3 e at most, in perchlorates, where our DFT code's match a calculation with all the electrons."}, "notes": ["A Bader charge is not an oxidation state: in a salt it's usually smaller, and in an alloy it also counts how the atoms share the space.", "Our own script averages the atoms' charges, and gives any maximum of the density on a bond between two like atoms of a non-metal or metalloid to those atoms.", "Electrons between the atoms, as in an electride, count as an atom's unless the density has a maximum there.", "The values leave out spin–orbit coupling."], "caution": "The crystal's structure or ground state is in some doubt; see the notes after the results.", "structure": {"cell": {"a": 3.474, "b": 9.95, "c": 6.997}, "sites": [["Rh", "8f", 0, 0.1379, 0.0498], ["Hf", "4c", 0, 0.4522, 0.25], ["Si", "4c", 0, 0.732, 0.25]], "relaxed_in": "r²SCAN", "starting_structure": "a calculated one from the Open Quantum Materials Database"}, "values": {"mean_charges_e": {"Rh": -1.07, "Hf": 1.79, "Si": 0.36}, "mean_basin_volumes_Å3": {"Rh": 18.1, "Hf": 12.8, "Si": 11.5}}, "ground_state": {"method": "r²SCAN", "program": "our DFT code", "energy_above_hull_meV_per_atom": 20, "magnetic_order": "none"}, "notes_on_the_results": {"notes": ["The remaining notes are on the crystal's structure and ground state.", "Learned potentials relaxed some other structures of this formula and put them higher, and DFT didn't calculate them, so one may still be lower."]}, "run_times": {"this_property": ["Our DFT code, r²SCAN single point with Bader charges (8 atoms, 750 k-points): 39 s on 4 vCPUs (AMD EPYC)."]}}